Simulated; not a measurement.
{"formula": "Li4Ce3ZrSe8", "space_group": "R-3m", "property": "magnetic ground state among collinear orders", "method": {"name": "r²SCAN", "program": "dft", "known_error": "On compounds of Ce, Yb and the actinides in our tests, it told rightly whether a magnet has a net moment or is an antiferromagnet in 29 of 41, and gave moments to 30 of 43 that have no magnetic order. Its competing phases and elements may have used any of our builds. Put on one zero, their energies agreed within 0.13 meV per atom in nine of ten, but about one magnetic run in fifty ended in another state."}, "notes": ["The moments are spins alone, and a site's is that within a sphere whose radius is about 0.4 of its atom's shortest bond.", "The polarisation is averaged over about 0.1 eV.", "r²SCAN leaves the 4f electron of trivalent Ce at the Fermi level, which can make an insulator a metal. A partly filled 4f shell has several states in r²SCAN, and a calculation can end in one that is up to 0.1 eV per atom above the lowest.", "r²SCAN can give a metal moments that are too large, or that the real one lacks, and can choose the wrong order.", "The moment on Ce is the spin alone, without the orbital moment, which opposes the spin and is usually larger."], "caution": "Some of these results are doubtful; see the notes after them.", "structure": {"cell": {"a": 8.288, "c": 19.535}, "sites": [["Li", "3a", 0, 0, 0], ["Li", "9e", 0.5, 0, 0], ["Ce", "9d", 0.5, 0, 0.5], ["Zr", "3b", 0, 0, 0.5], ["Se", "6c", 0, 0, 0.255], ["Se", "18h", 0.1567, 0.8433, 0.5843]], "relaxed_in": "r²SCAN", "starting_structure": "a calculated one from the Alexandria database"}, "values": {"magnetic_order": "ferromagnetic", "kind_of_order_is_decided_in_this_method": false, "net_moment_μB_per_formula_unit": 4.0, "magnetisation_T": 0.12, "site_moments_μB": {"Ce": 1.05, "Zr": 0.43}, "spin_polarisation_at_fermi_level_percent": 96, "whole_band_gap_of_the_insulating_spin_eV": 2.04, "list_of_orders": [{"order": "parallel spins", "energy_meV_per_magnetic_atom": 0}, {"order": "spins opposed in none of the Ce–Ce pairs at 4.14 Å and all at 6.94 Å", "energy_meV_per_magnetic_atom": 0.0}, {"order": "spins opposed in 2/3 of the Ce–Ce pairs at 4.14 Å and 2/3 at 6.94 Å", "energy_meV_per_magnetic_atom": 4.6}, {"order": "parallel spins with another filling of the orbitals", "energy_meV_per_magnetic_atom": 16.7}]}, "ground_state": {"method": "r²SCAN", "program": "dft", "energy_above_hull_meV_per_atom": 45}, "notes_on_the_results": {"notes": ["By their coarse meshes of k-points, the list's energies can be several meV off.", "The magnetic order is undecided, since the lowest states are too close to rank with confidence. One of them has opposed spins and no net moment, and the values are for another.", "This is the lowest state found from seven collinear starts. The list's distances and energies, per Ce or Zr atom, are from rougher runs with fewer k-points, on the structure relaxed from parallel spins. With the two compared states relaxed and with the full k-points, the best other state lies 1.0 meV per Ce or Zr atom higher. The list leaves out the state without moments, which lies at +415.", "The Zr ions lie on a symmetry axis and, by a rough count from the net moment, may have their d level partly filled, and no run started from a Jahn–Teller distortion that alternates from ion to ion. So r²SCAN could have missed a gap that needs such a distortion, or an order of the orbitals or charges.", "It is a half-metal, with its gap in the minority spin."]}}